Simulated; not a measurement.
{"formula": "Sr3MgCu3", "space_group": "Cmcm", "property": "electric field gradients and quadrupole couplings", "method": {"name": "r²SCAN", "program": "dft", "known_error": "In our tests on 74 crystals, 83 quadrupole couplings of various elements lay typically 10% from the measured ones, and within 25% four times in five, though small ones can be far off."}, "notes": ["The gradients are for atoms at rest. Vzz is the tensor's principal value of largest size. A coupling is the size of eQVzz/h, for the isotope's tabulated quadrupole moment Q (Stone, IAEA, INDC(NDS)-0833, 2021). A site's number counts its element's sites in the structure's order."], "caution": "Some of these results are doubtful; see the notes after them.", "structure": {"cell": {"a": 4.417, "b": 11.558, "c": 14.812}, "sites": [["Sr", "4c", 0, 0.006, 0.25], ["Sr", "8f", 0, 0.2883, 0.1056], ["Mg", "4a", 0, 0, 0], ["Cu", "4c", 0, 0.6909, 0.25], ["Cu", "8f", 0, 0.4172, 0.6003]], "relaxed_in": "r²SCAN", "starting_structure": "a calculated one from the Alexandria database"}, "values": {"sites": {"Sr1": {"Vzz_1e21_V_per_m2": 3.44, "asymmetry": 0.14, "isotope": "87Sr", "quadrupole_coupling_size_MHz": 25.4, "highest_NQR_line_MHz": 4.23}, "Sr2": {"Vzz_1e21_V_per_m2": 3.6, "asymmetry": 0.75, "isotope": "87Sr", "quadrupole_coupling_size_MHz": 26.6, "highest_NQR_line_MHz": 4.22}, "Mg": {"Vzz_1e21_V_per_m2": 1.05, "asymmetry": 0.23, "isotope": "25Mg", "quadrupole_coupling_size_MHz": 5.06, "highest_NQR_line_MHz": 1.5}, "Cu1": {"Vzz_1e21_V_per_m2": 4.08, "asymmetry": 0.86, "Vzz_axis": "along a", "isotope": "63Cu", "quadrupole_coupling_size_MHz": 21.7, "highest_NQR_line_MHz": 12.1}, "Cu2": {"Vzz_1e21_V_per_m2": -2.44, "asymmetry": 0.91, "Vzz_axis": "towards a neighbouring Cu", "isotope": "63Cu", "quadrupole_coupling_size_MHz": 13.0, "highest_NQR_line_MHz": 7.32}}}, "ground_state": {"method": "r²SCAN", "program": "dft", "energy_above_hull_meV_per_atom": 66, "magnetic_order": "none"}, "notes_on_the_results": {"notes": ["By Löwdin's projections, Cu1's d orbitals hold 9.79 electrons, and dxy + dx²−y² − (dxz + dyz)/2 − dz² is 0.00, with z along the axis of Vzz; Cu2's d orbitals hold 9.81 electrons, and dxy + dx²−y² − (dxz + dyz)/2 − dz² is 0.00, with z along the axis of Vzz. These counts move charge from anions to cations, so they compare only between sites with like neighbours, and to about 0.03 electron. A positive imbalance makes Vzz more positive, but uneven p orbitals, which aren't counted, often outweigh it.", "At Sr1, Sr2 and Mg, a coarser mesh of k-points may change the gradient by up to a quarter, or by 0.04 × 10²¹ V/m² where it is small.", "Where the asymmetry is near 1, Vzz's sign and axis say little."]}, "run_times": {"this_property": ["r²SCAN single point with electric field gradients, 2 runs (14 atoms): 17 s (288 k-points) and 24 s (480 k-points) on 16 vCPUs (AMD EPYC).", "r²SCAN single point (14 atoms, 288 k-points): 26 s on 16 vCPUs (AMD EPYC).", "Together these used 18 vCPU-minutes."]}}